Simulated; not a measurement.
{"formula": "NiSeO3·2H2O", "space_group": "P2_1/c", "property": "magnetic ground state among collinear orders", "method": {"name": "r²SCAN+U (U = 2.4 eV on Ni)", "program": "dft", "known_error": "On oxides and halides with a U in our tests, it told rightly whether a magnet has a net moment or is an antiferromagnet in 158 of 184, missed measured ordered moments by 0.3 μB on average, and gave an order to 10 of 11 that really have none. Its competing phases and elements may have used one too. Put on one zero, their energies agreed within 0.13 meV per atom in nine of ten, but about one magnetic run in fifty ended in another state."}, "notes": ["The moments are spins alone, and a site's is that within a sphere whose radius is about 0.4 of its atom's shortest bond.", "In our tests on oxides of divalent Mn or Ni, the gap in r²SCAN with a U was mostly too narrow, by up to 1.8 eV."], "caution": "Some of these results are doubtful; see the notes after them.", "values": {"magnetic_order": "antiferromagnetic", "kind_of_order_is_decided_in_this_method": true, "net_moment_μB_per_formula_unit": 0.0, "site_moments_μB": {"Ni": [1.71, -1.71]}, "list_of_orders": [{"order": "the ground state's order (spins opposed in all of the Ni–Ni pairs at 3.11 Å, none at 4.95 Å and none at 5.09 Å)", "energy_meV_per_magnetic_atom": -3.3}, {"order": "spins opposed in none of the Ni–Ni pairs at 3.11 Å, none at 4.95 Å and all at 5.09 Å", "energy_meV_per_magnetic_atom": -3.2}, {"order": "spins opposed in none of the Ni–Ni pairs at 3.11 Å, half at 4.95 Å and all at 5.09 Å", "energy_meV_per_magnetic_atom": -2.9}, {"order": "spins opposed in none of the Ni–Ni pairs at 3.11 Å, all at 4.95 Å and all at 5.09 Å", "energy_meV_per_magnetic_atom": -2.7}, {"order": "parallel spins", "energy_meV_per_magnetic_atom": 0}]}, "structure": {"cell": {"a": 6.449, "b": 8.712, "c": 9.097, "beta": 125.31}, "sites": [["Ni", "4e", 0.1679, 0.1374, 0.0193], ["H", "4e", 0.0799, 0.1317, 0.6423], ["H", "4e", 0.308, 0.0758, 0.6332], ["H", "4e", 0.3049, -0.0164, 0.2969], ["H", "4e", 0.43, 0.1481, 0.3742], ["Se", "4e", 0.2349, 0.6528, 0.3363], ["O", "4e", 0.0902, 0.6715, 0.7641], ["O", "4e", 0.1402, 0.5935, 0.4692], ["O", "4e", 0.1578, 0.1408, 0.5765], ["O", "4e", 0.4078, 0.0642, 0.292], ["O", "4e", 0.4591, 0.2009, 0.0009]], "relaxed_in": "r²SCAN+U (U = 2.4 eV on Ni)", "starting_structure": "a measured one from the Crystallography Open Database"}, "ground_state": {"method": "r²SCAN+U", "program": "dft", "energy_above_hull_meV_per_atom": 0}, "notes_on_the_results": {"notes": ["By their coarse meshes of k-points, the list's energies can be several meV off.", "Spins are opposed in all of the Ni–Ni pairs at 3.11 Å. The spins form (100) layers 1.8 to 3.5 Å apart, two up and two down.", "This is the lowest state found from 14 collinear starts. The list's distances and energies, per Ni, are from rougher runs with fewer k-points, on the structure relaxed from parallel spins. With the full k-points, and relaxed only where that promised a gain, this state lies 3.3 meV per Ni below parallel spins. Relaxing this order promised next to no gain, so its structure is the one to which the parallel start relaxed. In rougher runs, whose k-points may differ, another magnetic order has nearly the lowest one's energy, and a gap in r²SCAN+U that is about 0.4 eV narrower. The list leaves out further states, from −2.6 up."]}}